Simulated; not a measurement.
{"formula": "Cu3Ag2Au4", "space_group": "C2/m", "property": "orbital make-up of the electronic states", "method": {"name": "r²SCAN, with Löwdin's projections of the states", "program": "our DFT code", "known_error": "In our tests on 61 crystals, our DFT code and VASP agreed within 0.05 eV on a centre and 1 point on a share nine times in ten, but another choice of orbitals often changes a share by 10 to 60% of itself, and typically moves a centre by 0.1 eV, or by 0.3 for an early metal's d and 0.7 for a metal's p."}, "notes": ["Our DFT code projects the states on free atoms' orbitals, made orthogonal by Löwdin's method, and our own script averages over energy, so counts and shares are approximate.", "A shell's centre is the mean energy of the middle 80% of its filled states, over all its element's atoms, and its marks are the means around their 10% and 90% points. Its count includes its share of the bonds, so a formally empty shell has one too.", "Energies are from the Fermi level, and states are counted down to −12 eV. A shell may have gaps between its marks, so its centre is a mean and needn't be a level. Weight in a distant band can pull a mark far out, and the centre too.", "Densities of states are of both spins, and are converged to about 5%, except beside narrow peaks and in dips. Those at the Fermi level are averaged over about 0.1 eV, so beside a steep edge they take in its tail.", "These states are calculated without spin–orbit coupling, which would split Au 5d."], "caution": "Some of these results are doubtful; see the notes after them.", "structure": {"cell": {"a": 8.874, "b": 4.081, "c": 8.289, "beta": 111.23}, "sites": [["Cu", "2a", 0, 0, 0], ["Cu", "4i", 0.346, 0, 0.4454], ["Ag", "4i", 0.319, 0, 0.7647], ["Au", "4i", 0.0231, 0, 0.3429], ["Au", "4i", 0.3384, 0, 0.1133]], "relaxed_in": "r²SCAN", "starting_structure": "a calculated one from the Alexandria database"}, "values": {"filled_shells": {"Cu 3d": {"electrons_per_atom": 9.8, "centre_eV": -2.43, "lower_mark_eV": -4.1, "upper_mark_eV": -1.8}, "Ag 4d": {"electrons_per_atom": 9.9, "centre_eV": -4.84, "lower_mark_eV": -6.4, "upper_mark_eV": -2.9}, "Au 5d": {"electrons_per_atom": 9.8, "centre_eV": -4.62, "lower_mark_eV": -6.4, "upper_mark_eV": -2.4}}, "states_at_the_fermi_level_per_eV_per_atom": 0.27, "mean_states_per_eV_per_atom_in_ranges_from_the_fermi_level": {"−1.5 to 0 eV": 0.29, "−0.3 to 0 eV": 0.28, "0 to 0.3 eV": 0.27, "0 to 1.5 eV": 0.26}, "shares_at_the_fermi_level_percent": {"Cu 3d": 12, "Au 5d": 12, "Ag 4d": 4, "the rest": 71}, "states_at_the_fermi_level_per_eV_per_atom_of_its_element": {"Cu 3d": 0.098, "Ag 4d": 0.05, "Au 5d": 0.073}}, "ground_state": {"method": "r²SCAN", "program": "our DFT code", "energy_above_hull_meV_per_atom": 49, "magnetic_order": "none"}, "notes_on_the_results": {"notes": ["Within 1.5 eV of the Fermi level the density of states, per eV and atom and averaged over about 0.1 eV, is highest (0.40) at the lower end of that range. Within 1.5 eV of the Fermi level it is lowest (0.24) at +1.00 eV.", "The rest of the states lies in shells that aren't named, such as most elements' outer s, or in no orbital, as between the atoms. At the Fermi level it is so large that the named shells are a poor description. Most metals' empty p shells aren't projected on, so their neighbours' counts and shares take in part of that weight."]}, "run_times": {"this_property": ["Our DFT code, r²SCAN single point with density of states (9 atoms, 10×10×10 k-mesh, 18×18×18 k-mesh for the density of states): 92 s on 16 vCPUs (AMD EPYC)."]}}